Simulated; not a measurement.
{"formula": "NaSr3OsO6", "space_group": "R-3c", "property": "Mössbauer parameters", "of": {"nucleus": "189Os"}, "method": {"name": "r²SCAN", "program": "dft", "known_error": "These runs use the DFT code's usual PAW data, as the ground state did."}, "notes": ["The parameters are for atoms at rest. Velocities are for the γ ray of 36.2 keV. The coupling is eQVzz, for the ground level's tabulated quadrupole moment Q of +860 mb (Stone, IAEA, INDC(NDS)-0833, 2021).", "The hyperfine field rests on the calculated magnetic order, leaves out its orbital and dipolar parts, which can be as large, and isn't given as a value. It has hardly been tested at this nucleus, and may be several times off.", "The isomer shift is against a source of ¹⁸⁹Ir, from the density at the nucleus by a straight line that is fitted to the measured shifts of 5 sites. So few sites, none of them in an alloy, make the known error itself unsure, and three of them are complex ions, which we calculated in salts of our own choice. We haven't compared this nucleus's calculated couplings with measured ones.", "Spin–orbit coupling is left out, which can move the gradients at and beside Os. In our tests it moved some heavy elements' by next to nothing, and Bi's in Bi₂Se₃ by over half.", "The gradients are those of the magnetic state, whose order, uneven filling of the orbitals or slight distortion can give a site a gradient or an asymmetry that the structure's symmetry forbids.", "The gradient at Os depends on how its open d shell is filled, which spin–orbit coupling, left out here, can change. In our tests on four salts of Fe with nearly degenerate d orbitals, the splittings were mostly 1.6 to 3 times too large.", "The remaining notes are on the crystal's structure and ground state.", "With spin–orbit coupling a gap in r²SCAN is usually too narrow, so it needn't be nearer the real one than the gap without.", "The magnetic orders were compared without spin–orbit coupling, which is strong on Os, and can change which is lowest.", "r²SCAN can choose the wrong magnetic order, or give one to a crystal that really has none."], "caution": "The crystal's structure or ground state is in some doubt; see the notes after the results.", "structure": {"cell": {"a": 9.663, "c": 11.538}, "sites": [["Na", "6a", 0, 0, 0.25], ["Sr", "18e", 0.3564, 0, 0.25], ["Os", "6b", 0, 0, 0], ["O", "36f", 0.023, 0.1776, 0.4003]], "relaxed_in": "r²SCAN", "starting_structure": "a guess, made by putting other elements into another crystal's structure, and relaxing or resizing it with learned potentials"}, "values": {"sites": {"Os": {"isomer_shift_mm_per_s": -0.19, "quadrupole_coupling_mm_per_s": -0.4, "Vzz_1e21_V_per_m2": -0.56, "asymmetry": 0, "Vzz_axis": "along c", "contact_hyperfine_field_T": null}}}, "ground_state": {"method": "r²SCAN", "program": "dft", "energy_above_hull_meV_per_atom": 0, "magnetic_order": "antiferromagnetic"}, "notes_on_the_results": {"notes": ["At Os the calculation gives a contact hyperfine field of size 97.1 T.", "By Löwdin's projections in the DFT code, Os's d orbitals hold 5.77 electrons, and dxy + dx²−y² − (dxz + dyz)/2 − dz² is 0.00, with z along the axis of Vzz. These counts move charge from anions to cations, so they compare only between sites with like neighbours, and to about 0.03 electron. A positive imbalance makes Vzz more positive, but uneven p orbitals, which aren't counted, often outweigh it.", "The remaining notes are on the crystal's structure and ground state.", "Without a U, the gap in r²SCAN of a compound with moments on an open d shell can be several times too narrow."]}, "run_times": {"this_property": ["r²SCAN single point with electric field gradients (22 atoms, 128 k-points, spin-polarised): 2.0 min on 4 vCPUs (Intel Xeon).", "r²SCAN single point (22 atoms, 128 k-points, spin-polarised): 43 s on 16 vCPUs (Intel Xeon).", "Together these used 20 vCPU-minutes."]}}